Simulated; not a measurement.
{"molecule": "MeN=CH2", "what": "The cross section and rate for the ionisation of N-methylmethanimine by electrons, with its polarisability, in the gas", "formula": "C2H5N", "smiles": "C=NC", "about": "Each species is calculated as one molecule in vacuum, in its lowest form found. Molecules are chosen to fill series, and some have never been made.", "method": {"structure": "The lowest form found of the neutral, a singlet, from starts that the learned potential OrbMol-v2 proposed. It was relaxed in ωB97X-D3(BJ), in PySCF.", "cross_section": "The binary-encounter-Bethe (BEB) model of Kim and Rudd (Phys. Rev. A 50, 3954), a formula with no fitted constant, on the binding and kinetic energies of Hartree–Fock orbitals from PySCF 2.15.1. Those are in def2-TZVP. The level with the largest share (99%) of the orbital that ωB97X-D3(BJ)'s ion lacks is moved to ωB97M-V's vertical ionisation energy, as is any that lies above that, and the others keep Hartree–Fock's energies, which are often too deep. The rates depend strongly on those levels, so they're rougher than the peak. It's the total over all the ions that a collision gives, but leaves out excitation followed by autoionisation. Orbitals of like energies are listed together.", "on_G₀W₀'s_levels": "The same sum, on ωB97X-D3(BJ)'s orbitals in that basis, with their binding energies from PySCF's G₀W₀ (density-fitted, by analytic continuation), and with no level moved. Each estimates a band of the photoelectron spectrum, without spin–orbit coupling, though beyond about 20 eV a real band often breaks up into satellites. Levels that DFT puts deeper than 40 eV only keep DFT's energies, and are marked so. A level's make-up is Löwdin's, in the free atoms' orbitals.", "dipole_and_polarisability": "ωB97M-V without its VV10 term, in PySCF, with all electrons in x2c-TZVPPall and diffuse functions. The polarisability is the electronic part alone, from the dipole in small static fields."}, "checks_against_measurements": ["On 13 measured peak cross sections of main-group molecules (etchants, CO2 and halides of Si, Ga, Ge and Sn), BEB on Hartree–Fock's levels is off by a mean of 1.54 Å² (20.6%), and it misses the limits that were set beforehand (20% in values, 50% in their differences, and 85% of those with the right sign). Its mean signed error is -9.8%, and its largest is 3.71 Å². Its differences between related molecules are 38% off, and 10 of the 11 that are clearly not zero have the right sign. On those 13, BEB on G₀W₀'s levels is off by 22.7%, and misses the limits too. On 7 more (alcohols, oxides of nitrogen and C2H2), which are too few to judge, the two are off by 12.5% and 20.6%, or 16.1% and 19.5% with a rough value for SiMe4.", "The rates, and the cross sections away from the peak, aren't checked.", "On 240 measured photoelectron bands up to 20 eV, of 50 small closed-shell molecules with no metal (matched in order), G₀W₀ is off by a mean of 0.24 eV (1.6%) and at most 1.0 eV, which passes the limit of 3% that was set beforehand. On 58 measured first bands of closed shells, many with heavy atoms, G₀W₀ is off by a mean of 0.15 eV (1.3%) and at most 0.5 eV, which passes the limit of 3% that was set beforehand. Radicals' aren't checked.", "On 16 measured polarisabilities (of hydrides, halides, three metallocenes and OsO4), ωB97M-V is off by a mean of 0.31 Å³ (3.6%), which passes the limit of 6% that was set beforehand, as do its trends. Its mean signed error is -2.2%, and its largest is 0.93 Å³. Its differences between related molecules are 11% off, and 23 of the 23 that are clearly not zero have the right sign."], "vertical_ionisation_energy_eV": {"ωB97M-V": 9.9, "PBE0-D3(BJ)": 9.75, "r²SCAN-D4": 9.66, "B2GP-PLYP-D3(BJ)": 9.91, "CCSD(T)": 9.95}, "Hartree–Fock_orbitals_[binding_eV,kinetic_eV,electrons]": [[11.1, 44.3, 2, "moved to the ionisation energy"], [11.5, 34.5, 2], [14.4, 32.4, 2], [16.1, 26.9, 2], [17.1, 38.7, 2], [17.9, 28.4, 2], [21.6, 37.7, 2], [26.1, 39.8, 2], [33.5, 52.1, 2], [306.4, 435.9, 4], [423.5, 602.0, 2]], "BEB_cross_section_Å²": {"10 eV": 0.0109, "12 eV": 0.285, "15 eV": 0.913, "20 eV": 2.3, "30 eV": 4.63, "50 eV": 6.69, "70 eV": 7.2, "100 eV": 7.09, "200 eV": 5.69, "500 eV": 3.36, "1000 eV": 2.05}, "its_peak": {"eV": 78, "Å²": 7.23}, "BEB_rate_coefficient_for_Maxwellian_electrons_m³_per_s": {"kT = 2 eV": {"value": 1.5e-16, "with_the_methods'_highest_and_lowest_ionisation_energies": [1.5e-16, 1.7e-16]}, "kT = 3 eV": {"value": 1.3e-15, "with_the_methods'_highest_and_lowest_ionisation_energies": [1.3e-15, 1.4e-15]}, "kT = 5 eV": {"value": 8.5e-15, "with_the_methods'_highest_and_lowest_ionisation_energies": [8.5e-15, 8.9e-15]}, "kT = 10 eV": {"value": 4.6e-14, "with_the_methods'_highest_and_lowest_ionisation_energies": [4.6e-14, 4.7e-14]}}, "on_G₀W₀'s_levels": {"G₀W₀_levels_[binding_eV,kinetic_eV,electrons,make-up]": [[10.1, 45.8, 2, "64% N 2p"], [11.5, 36.1, 2, "49% C 2p, 37% N 2p"], [13.8, 33.5, 2, "54% C 2p, 36% H 1s"], [15.3, 28.0, 2, "54% C 2p, 25% H 1s"], [16.0, 38.2, 2, "47% C 2p, 27% N 2p"], [16.6, 29.0, 2, "53% C 2p, 25% H 1s"], [19.7, 38.6, 2, "34% H 1s, 28% C 2p"], [23.3, 41.0, 2, "47% C 2s, 28% H 1s"], [28.8, 52.8, 2, "43% N 2s, 27% C 2s"], [280.3, 435.4, 4, "99% C 1s", "DFT's"], [392.2, 601.4, 2, "100% N 1s", "DFT's"]], "BEB_cross_section_Å²": {"12 eV": 0.234, "15 eV": 0.876, "20 eV": 2.45, "30 eV": 4.97, "50 eV": 7.14, "70 eV": 7.65, "100 eV": 7.51, "200 eV": 6.01, "500 eV": 3.55, "1000 eV": 2.15}, "its_peak": {"eV": 77, "Å²": 7.68}, "BEB_rate_coefficient_for_Maxwellian_electrons_m³_per_s": {"kT = 2 eV": 1.4e-16, "kT = 3 eV": 1.3e-15, "kT = 5 eV": 8.8e-15, "kT = 10 eV": 4.9e-14}, "agreement": "Its first level, at 10.13 eV, is 2% above ωB97M-V's vertical ionisation energy. Its peak is 6% above that on Hartree–Fock's levels, and its rate at kT = 3 eV is 1% below theirs."}, "in_ωB97M-V": {"dipole_moment_D": 1.58, "mean_polarisability_Å³": 5.37}, "atoms_in_ωB97X-D3(BJ)_Å": "C 0.000 0.000 0.000; N -1.129 -0.420 -0.367; C -2.221 0.534 -0.404; H 0.188 1.044 0.288; H 0.842 -0.692 0.039; H -2.629 0.565 -1.417; H -1.924 1.549 -0.103; H -3.020 0.183 0.255", "run_times": ["ωB97X-D3(BJ) relaxations of a neutral species, with its vibrations, and its single points in four functionals and with spin–orbit coupling, and its ions at that structure, its Hartree–Fock orbitals and its dipole in small fields, in PySCF (8 atoms): 129 s on 4 vCPUs (AMD EPYC).", "ωB97X-D3(BJ) single points of a neutral and its cation, with the neutral's Hartree–Fock orbitals and G0W0 levels, in PySCF (8 atoms): 14 s on 4 vCPUs (AMD EPYC)."]}